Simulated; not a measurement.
{"formula": "V5Mn4Co", "space_group": "P4/mmm", "property": "magnetocrystalline anisotropy and orbital moments", "method": {"name": "r²SCAN with spin–orbit coupling, in the projected form, by second variation, summed by tetrahedra", "program": "dft", "known_error": "On 20 ferromagnetic metals in our tests, given their measured structures and orders, it had the measured easy direction for 16 and the anisotropy constant within a factor of two for 10, but another order can reverse its sign. r²SCAN has no unique form for spins that can tilt. On 60 random magnets with small cells, in the DFT code but with smearing, older PAW data and coarser k-meshes, the spin–orbit part in its multicollinear form, which we trust less, differed from the projected form's by a median of 21%, and had the other sign for 6. In the projected form, second variation came within 10% of self-consistent runs for 56 of the 58 of those that had both."}, "notes": ["The anisotropy is for 0 K, and includes the dipolar energy. We haven't tested the orbital moments against measurements.", "The remaining notes are on the crystal's structure and ground state.", "r²SCAN puts the magnetic metals Cr, Fe and Co too low in energy beside many of their compounds, so one that has been made can seem unstable, most of all where that element is among its competing phases.", "r²SCAN can give a metal moments that are too large, or that the real one lacks, and can choose the wrong order.", "r²SCAN's large moments on V made several metals' volumes over 5% too large in our tests."], "structure": {"cell": {"a": 2.966, "c": 14.626}, "sites": [["V", "1a", 0, 0, 0], ["V", "2g", 0, 0, 0.2031], ["V", "2g", 0, 0, 0.4049], ["Mn", "2h", 0.5, 0.5, 0.1013], ["Mn", "2h", 0.5, 0.5, 0.303], ["Co", "1d", 0.5, 0.5, 0.5]], "relaxed_in": "r²SCAN", "starting_structure": "a calculated one from the Alexandria database"}, "values": {"anisotropy_constant_MJ_per_m3": -0.32, "anisotropy_energy_meV_per_magnetic_atom": -0.026, "easy_plane_at_right_angles_to": "c", "direction_is_clear_of_the_k_point_error": true, "spin_magnetisation_T": 0.1, "orbital_moments_μB": {"spins along c": {"V1": -0.024, "V2": -0.024, "V3": -0.014, "Mn1": 0.01, "Mn2": 0.01, "Co": 0.027}, "spins along a": {"V1": -0.024, "V2": -0.024, "V3": -0.017, "Mn1": 0.01, "Mn2": 0.01, "Co": 0.03}}}, "ground_state": {"method": "r²SCAN", "program": "dft", "energy_above_hull_meV_per_atom": 36, "magnetic_order": "ferrimagnetic"}, "notes_on_the_results": {"notes": ["In the calculated order, spins are parallel out to 2.52 Å, and opposed in all of the Mn2–V2 pairs at 2.56 Å and in all of the Mn1–V1 pairs at 2.57 Å. An element's sites are numbered as they come in the structure. The real crystal's pattern can be another.", "Spin–orbit coupling is added to the collinear state by second variation. In r²SCAN the spin moments within atomic spheres are V1 1.94, V2 1.89, V3 1.36, Mn1 −2.59, Mn2 −2.57, Co 1.20 μB. The magnetic atoms are taken to be those of V1, V2, V3, Mn1, Mn2 and Co.", "The spins lie in the plane at right angles to c. Along c they cost 0.0261 meV per magnetic atom more, so K = −0.325 MJ/m³, to within about 0.017 from the k-points and how they are summed.", "In meV per magnetic atom, the energy along a less that along c is made of −0.0117 from spin–orbit coupling in second variation with smearing, −0.0027 from removing the smearing and −0.0117 from the dipolar fields between the atoms (without a sample's shape). Half the change in each element's spin–orbit energy is V −0.0018, Mn −0.0114, Co +0.0015. That splits what two elements cause together equally between them, and would add up to the first part if second order were exact.", "Orbital moments are means over a site's atoms, projected on orthogonalised (Löwdin) atomic orbitals, in second variation, and positive where parallel to the atom's spin.", "The anisotropy field 2|K|/M would be 8.4 T, but no field, magnetic hardness or energy product is given as a value where μ₀M is under 0.2 T.", "The dipolar part is summed over the spin density of the run without spin–orbit coupling. It leaves out each atom's field on itself, taking an atom to be all the points that lie nearest to it. With touching spheres as the atoms, it would be −0.0113 meV per magnetic atom, in place of −0.0117.", "In its projected form, r²SCAN sees the spin density only along the direction that is being tested, so a tilt of the spins away from that direction has no exchange field.", "The finest k-mesh has 4,056 points. The directions' energies are summed on it by tetrahedra, which have no smearing but converge more slowly with the k-mesh. The density, the spin and orbital moments and the elements' shares have a Gaussian smearing of 0.1 eV. The PAW data and the cutoff, of 561 eV, are the defaults of the DFT code."]}, "run_times": {"this_property": ["r²SCAN single point (10 atoms, 507 k-points, spin-polarised): 34 s on 4 vCPUs (Intel Xeon).", "NumPy and SciPy, dipolar sum over the spin density: 5 s on 4 vCPUs (Intel Xeon).", "r²SCAN single point with force-theorem magnetic anisotropy, continued from the converged state (10 atoms, 507 k-points, 4,056-point k-mesh for the non-self-consistent bands, spin-polarised): 4.9 min on 4 vCPUs (Intel Xeon).", "Together these used 22 vCPU-minutes."]}}